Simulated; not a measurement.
{"formula": "Cd2SeS", "space_group": "P3m1", "property": "point defect", "of": {"defect": "N on S's site"}, "method": {"name": "HSE06 supercell at one k-point, with the atoms held where r²SCAN+rVV10 left them after a search in PBEsol, and corrected for its size", "program": "VASP 6.6.1, with our DFT code for the band gap and the permittivities, and pydefect 0.10.1 for the correction", "known_error": "Only two deep acceptors' levels were checked, which were 0.06 and 0.13 eV deeper than measured; it binds localised holes less deeply than our study in r²SCAN, by up to 2 eV in the widest gaps."}, "notes": ["Charges from +3 to −1 were calculated, in a supercell of 48 atoms whose images lie 10.9 Å apart. There, at one mean-value k-point, away from Γ, VASP relaxed 16 defect structures with PBEsol, and then, with r²SCAN+rVV10, the best at each charge that the defect held. A relaxation stops, often at its first step in the second functional, once it is predicted to gain under 4 meV more in the first or 8 meV in the second, and that gain is counted. One that runs out of steps may have up to 50 meV left. The size correction (after Kumagai and Oba) uses a static permittivity of 9.1 to 9.6 by axis.", "Only the nearest neighbours are listed, so longer bonds may be left out.", "The remaining notes are on the crystal's structure and ground state.", "The gap in r²SCAN+rVV10 is typically 20 to 30% too narrow, by our tests."], "caution": "Some of these results are doubtful; see the notes after them.", "structure": {"cell": {"a": 4.227, "c": 6.896}, "sites": [["Cd", "1a", 0, 0, 0], ["Cd", "1b", "1/3", "2/3", 0.4787], ["Se", "1a", 0, 0, 0.6162], ["S", "1b", "1/3", "2/3", 0.111]], "relaxed_in": "r²SCAN+rVV10", "starting_structure": "a calculated one from the Materials Project"}, "values": {"host_band_gap_eV": 1.73, "stable_charges": null, "transition_levels": [{"charges": "+2/-1", "above_valence_band_eV": null, "below_conduction_band_eV": null}]}, "ground_state": {"method": "r²SCAN+rVV10", "program": "our DFT code", "energy_above_hull_meV_per_atom": 7, "magnetic_order": "none"}, "notes_on_the_results": {"notes": ["VASP then ran HSE06 on five of the defect's structures and on the perfect cell, with the atoms held. Those are the states that were stable in r²SCAN or might become so, and the hybrid hasn't tested any other charge. The valence-band top is the perfect cell's highest level, moved by r²SCAN's step from its k-point to the true top, and the gap of 1.7 eV is HSE06's by our DFT code.", "The study in r²SCAN has these doubts. The closed shell at a charge of +1 came out unstable beside a stable open one, from whose structure it wasn't started. So a lower form or spin of it may have been missed, and its energy and levels aren't settled. The hybrid ran only on its structures, so a level beside a charge of +1 isn't settled here either.", "As the Fermi level rises through the gap, the defect's charge seems to go from +2 to −1. (+2/−1) isn't settled, and came out 0.36 eV above the valence-band top and 1.38 eV below the conduction-band bottom. It takes more than one electron at once, but there the charge +1 lies 0.06 eV higher and 0 lies 0.09 eV higher, so near that a negative U isn't shown.", "Counting from the valence-band top, the study from r²SCAN+rVV10's energies, in the same gap, has (+2/0) at 0.09 eV; (0/−1) at 0.30 eV. That study's energy at a charge of 0 isn't plain r²SCAN's, whose self-interaction tends to spread a carrier. The trapped hole's energy is taken from its orbital, as calculated in the same structure without that carrier. Not all of that study's levels are settled.", "At a charge of −1, it has 4 Cd at 2.18 Å, where S had 4 Cd at 2.55 Å. At a charge of +2, with one unpaired electron and 69% of the atoms' spin on one N, it has 1 S at 1.68 Å and 3 Cd at 2.30 to 2.66 Å, where S had 4 Cd at 2.55 Å (of which 1 Cd is now 4.75 Å away), and lies 1.4 Å off the site, and one S atom has moved 1.5 Å towards the defect's site."]}, "run_times": {"this_property": ["Our DFT code, r²SCAN single point, 2 runs (4 atoms): 7 s (144 k-points) and 11 s (450 k-points) on 4 vCPUs (AMD EPYC).", "Our DFT code, r²SCAN single point with band energies, 3 runs (4 atoms): from 7 s (144 k-points, bands at 3 k-points) to 11 s (240 k-points, bands at 4 k-points) on 4 vCPUs (AMD EPYC), summing to 28 s.", "Our DFT code, HSE06 single point (4 atoms, 196 k-points): 14 s on 16 vCPUs (AMD EPYC).", "Our DFT code, r²SCAN DFPT Γ-point phonons, permittivity and Born charges with their ground state (4 atoms, 243 k-points, further k-points of its own for the field's response): 39 s on 16 vCPUs (AMD EPYC).", "pydefect, finite-size charge corrections, 23 runs: 2 to 4 s each on 4 vCPUs, summing to 66 s.", "Its runs, timed or not, include those on the perfect crystal, and the semilocal search for the defect's structures."]}}